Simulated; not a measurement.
{"formula": "Ba2MnF6", "space_group": "P-3m1", "property": "lattice thermal conductivity", "of": {"temperature_K": 300}, "method": {"name": "harmonic phonons by finite displacements in r²SCAN+U", "program": "Our DFT code for the forces and phonopy 4.13 for the interpolation, with our own scripts for the force constants and sums", "known_error": "In our tests of r²SCAN, 11 of 136 crystals with a measured structure had an imaginary mode, and in 7 crystals whose lowest mode was at 20i to 73i cm⁻¹, VASP's lay within 9 cm⁻¹ of it."}, "notes": ["Its magnetic state has less symmetry than its space group, as has any distortion that comes with it, which can split modes, and where it makes two kinds of one named point, the softer is listed.", "The remaining notes are on the crystal's structure and ground state.", "In our tests on five chlorides and bromides, the gap in r²SCAN with a U was up to 1.5 eV too narrow. We have tested no fluoride, whose gap may be several eV too narrow.", "r²SCAN+U can choose the wrong magnetic order, or give one to a crystal that really has none."], "caution": "Some of these results are doubtful; see the notes after them.", "values": {"conductivity_W_per_m_K": null}, "structure": {"cell": {"a": 5.949, "c": 4.426}, "sites": [["Ba", "2d", "1/3", "2/3", 0.2677], ["Mn", "1a", 0, 0, 0], ["F", "6i", 0.1768, 0.8232, 0.7619]], "relaxed_in": "r²SCAN+U (U = 1.7 eV on Mn)", "starting_structure": "a calculated one from the Alexandria database"}, "ground_state": {"method": "r²SCAN+U", "program": "our DFT code", "energy_above_hull_meV_per_atom": 12, "magnetic_order": "antiferromagnetic", "kind_of_order_is_decided_in_this_method": false}, "notes_on_the_results": {"notes": ["No conductivity was calculated, since the Boltzmann equation needs every phonon to be real.", "There are imaginary modes at 3 of the 6 wavevectors that were calculated. The lowest calculated mode is 93i cm⁻¹ at Γ. It has 100% of its kinetic energy on F, and moves the atoms mostly perpendicular to c. F moves furthest. So the crystal would distort at 0 K, unless zero-point motion prevents it. Heat can make such a structure stable, which harmonic phonons can't show.", "The remaining notes are on the crystal's structure and ground state.", "The magnetic order is undecided, since the lowest states are too close to rank with confidence.", "The gap depends on the order: in r²SCAN+U and on the same k-points, another state, with a net moment of 5.0 μB per formula unit, has a gap that is 0.17 eV narrower."]}, "run_times": {"this_property": ["Our DFT code, r²SCAN+U single point (18 atoms, 36 k-points, spin-polarised): 18 s on 4 vCPUs (AMD EPYC).", "Our DFT code, r²SCAN+U single point, 77 runs (spin-polarised): from 7 s (18 atoms, 36 k-points) to 22 s (36 atoms, 18 k-points) on 16 vCPUs (AMD EPYC), summing to 20 min.", "Our DFT code, PBEsol+U single point (18 atoms, 36 k-points, spin-polarised): 12 s on 4 vCPUs (AMD EPYC).", "Our DFT code, PBEsol+U single point (18 atoms, 160 k-points, spin-polarised): 10 s on 16 vCPUs (AMD EPYC).", "Our DFT code, PBEsol+U relaxation (18 atoms, 36 k-points, spin-polarised, 5 steps): 8 s on 16 vCPUs (AMD EPYC).", "Our DFT code, PBEsol+U single point with band energies, 2 runs (18 atoms, 160 k-points, spin-polarised): 11 s (bands at 25 k-points) and 23 s (bands at 86 k-points) on 16 vCPUs (AMD EPYC).", "Our DFT code, PBEsol+U DFPT permittivity and Born charges with their ground state (18 atoms, 36 k-points, spin-polarised): 1.8 min on 16 vCPUs (AMD EPYC).", "phonopy, phonon spectrum and thermal properties from given force constants (9 atoms): 3 s on 4 vCPUs (AMD EPYC).", "phonopy, phonon density of states from given force constants (9 atoms): 2 s on 4 vCPUs (AMD EPYC).", "Together these used 6.0 vCPU-hours."]}}